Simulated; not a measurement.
{"formula": "MgS", "space_group": "R3m", "property": "point defect", "of": {"defect": "P on S's site", "site": ["S", "3a", 0, 0, 0.306]}, "method": {"name": "r²SCAN supercell at one k-point, searched from several starting structures in PBEsol, corrected for its size, and set against HSE06's band edges", "program": "VASP 6.6.1, with our DFT code for the band edges and the permittivity, and pydefect 0.10.1 for the correction", "known_error": "Twenty-four acceptors' levels were 0.26 eV from measured ones on average, and mostly too deep; formation energies were 0.5 eV off for Schottky and Frenkel pairs, nearly all in halides, and a like calculation of neutral oxygen vacancies was 0.8 eV off."}, "notes": ["Aligned by the mean electrostatic potential, HSE06's valence-band top lies 0.44 eV below r²SCAN's, and its conduction-band bottom 0.04 eV below r²SCAN's, whose gap is 4.13 eV with the supercell's settings. Unless it is said below, a deep level stays put while those edges move, so its depth changes by that edge's shift.", "The remaining notes are on the crystal's structure and ground state.", "The gap in r²SCAN is typically 20 to 30% too narrow, by our tests."], "caution": "Some of these results are doubtful; see the notes after them.", "values": {"host_band_gap_eV": 4.53, "stable_charges": [3, 2, 1, 0, -1], "transition_levels": [{"charges": "+3/+2", "above_valence_band_eV": 0.43, "below_conduction_band_eV": 4.1}, {"charges": "+2/+1", "above_valence_band_eV": 0.88, "below_conduction_band_eV": 3.65}, {"charges": "+1/0", "above_valence_band_eV": 1.2, "below_conduction_band_eV": 3.33}, {"charges": "0/-1", "above_valence_band_eV": 2.04, "below_conduction_band_eV": 2.49}], "formation_energy_with_fermi_level_at_valence_band_top_eV": {"+3": -0.79, "+2": -0.36, "+1": 0.53, "0": 1.73, "-1": 3.77}, "formation_energy_with_fermi_level_in_mid_gap_eV": 1.5, "growth_for_these_energies": {"favours_the_defect": "most", "chemical_potentials_from_elements_at_0_K_eV": {"P": -0.19, "S": -2.05}, "in_equilibrium_with": ["solid Mg₃P₂ from the Materials Project", "solid MgP₄ from the Materials Project"]}, "unpaired_electrons": {"+3": 0, "+2": 1, "+1": 0, "0": 1, "-1": 0}, "capture_of_a_carrier": {"charge_before": 0, "captures": "electron", "zero_phonon_line_eV": 2.49, "relaxation_energy_eV": 0.64, "mean_phonon_energy_meV": 38, "huang_rhys_factor": 16.7, "classical_barrier_to_nonradiative_capture_eV": 1.36, "emission_peak_if_radiative_eV": 1.86, "emission_width_at_300_K_eV": 0.46}}, "structure": {"cell": {"a": 4.019, "c": 29.198}, "sites": [["Mg", "3a", 0, 0, 0], ["Mg", "3a", 0, 0, 0.2217], ["Mg", "3a", 0, 0, 0.4442], ["S", "3a", 0, 0, 0.084], ["S", "3a", 0, 0, 0.306], ["S", "3a", 0, 0, 0.5282]], "relaxed_in": "r²SCAN", "starting_structure": "a calculated one from the Alexandria database"}, "ground_state": {"method": "r²SCAN", "program": "our DFT code", "energy_above_hull_meV_per_atom": 26, "magnetic_order": "none"}, "notes_on_the_results": {"notes": ["Charges from +3 to −1 were calculated, in a supercell of 48 atoms whose images lie 10.6 Å apart. There, at one mean-value k-point, away from Γ, VASP relaxed 22 defect structures with PBEsol, and then, with r²SCAN, the best at each charge that the defect held. A relaxation stops, often at its first step in the second functional, once it is predicted to gain under 4 meV more in the first or 8 meV in the second, and that gain is counted. One that runs out of steps may have up to 50 meV left. The size correction (after Kumagai and Oba) uses a static permittivity of 6.2 to 6.5 by axis. Of three sites it is on the one that is lowest at a charge of −1, by 0.01 and 0.04 eV in PBEsol. Its other charges were started only there, and on another site its levels may differ.", "At a charge of −1, it has 4 Mg at 2.42 Å, where S had 4 Mg at 2.46 Å. At a charge of 0, with one unpaired electron and 69% of the atoms' spin on one P, it has 4 Mg at 2.50 to 2.56 Å, where S had 4 Mg at 2.46 Å. At a charge of +1, it has 1 S at 2.24 Å and 3 Mg at 2.50 to 2.60 Å, where S had 4 Mg at 2.46 Å (of which 1 Mg is now 2.83 Å away), and lies 0.6 Å off the site, and one S atom has moved 1.2 Å towards the defect's site. At a charge of +2, with one unpaired electron and 74% of the atoms' spin on one P, it has 1 S at 2.13 Å and 2 Mg at 2.56 to 2.60 Å, where S had 4 Mg at 2.46 Å (of which 2 Mg are now 3.04 to 3.95 Å away), and lies 1.1 Å off the site, and 2 Mg atoms have moved 1.0 to 1.1 Å off their sites. At a charge of +3, it has 2 S at 2.14 to 2.22 Å and 1 Mg at 2.52 Å, where S had 4 Mg at 2.46 Å (of which 3 Mg are now 2.70 to 4.61 Å away), and lies 1.7 Å off the site, and 2 Mg atoms have moved 1.0 to 1.1 Å off their sites.", "At a charge of 0 the defect can capture an electron from the conduction-band bottom, which frees 2.49 eV. The atoms then move, by 2.6 amu^½ Å in mass-weighted distance, and give 0.64 eV to phonons, so the emission peaks at 1.86 eV. Of that relaxation, 0.21 eV is the correction for the cell's size, mostly for the ions' polarisation beyond it. The motion and its forces are only those within the cell. By the forces that set off that motion, the phonons' mean energy is 38 meV, and so the Huang–Rhys factor is 17. That makes the band 0.37 eV wide at half its height in the cold, and 0.46 eV at 300 K. The two states' parabolas cross 1.4 eV up, which is the classical barrier to capture without light. Any error in HSE06's gap passes into these energies. Stiff modes rule the phonons' mean energy, so the Huang–Rhys factor is a lower bound. In our tests in GaN, this method's emission peaks were 0.15 to 0.9 eV too low.", "At a charge of +3 at least one starting structure didn't settle, or rearranged the whole cell, and is left out.", "With the Fermi level less than 0.26 eV above the valence-band top, or less than 0.76 eV below the conduction-band bottom, its energy is below zero, so it would form until it had pushed the Fermi level back.", "The size correction reaches 2.3 eV, so the energy at a charge of +3 is less sure. The level (+3/+2) lies inside r²SCAN's own valence band, and would leave the gap if it moved with that edge to HSE06's. By this method, the last hole at a charge of +3 is bound hardly more deeply, if at all, than one that traps itself in the perfect crystal, which gains 0.32 eV with its self-interaction avoided. So it may belong or pass to the host, and that charge may not be stable. Only the nearest neighbours are listed, so longer bonds may be left out. HSE06 often makes so wide a gap too narrow, by a few tenths of an eV or, in the widest, by over 2 eV, so levels may lie further from one edge or both than is given, and one just inside the true gap may be missed. The edges' error also passes into the formation energies of charged states, and of those with a shallow or localised carrier.", "The remaining notes are on the crystal's structure and ground state.", "The crystal lies 26 meV per atom above another structure of this formula, a measured one (COD 9008672) in space group Fm-3m."]}, "run_times": {"this_property": ["Our DFT code, r²SCAN single point (6 atoms, 100 k-points): 4 s on 4 vCPUs (AMD EPYC).", "Our DFT code, HSE06 single point with band energies (6 atoms, 49 k-points, bands at 1 k-point): 17 s on 16 vCPUs (AMD EPYC).", "Our DFT code, r²SCAN single point with band energies (6 atoms, 147 k-points, bands at 4 k-points): 5 s on 4 vCPUs (AMD EPYC).", "Our DFT code, r²SCAN DFPT Γ-point phonons, permittivity and Born charges with their ground state (6 atoms, 100 k-points, further k-points of its own for the field's response): 11 s on 16 vCPUs (AMD EPYC).", "pydefect, finite-size charge corrections, 25 runs: 2 to 3 s each on 4 vCPUs, summing to 55 s.", "Its runs, timed or not, include those on the perfect crystal, and any on an element, but not those behind its hull of competing phases."]}}